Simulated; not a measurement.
{"material": "amorphous Sn₅₀Zn₃₄Al₁₆ oxide", "nominal_atomic_percent": {"Al": 6.2, "O": 61.24, "Sn": 19.38, "Zn": 13.18}, "how_its_cells_were_made": "The learned potential PET-MAD-S 1.6 cooled 6 melts of about 98 atoms (starting temperature 3200 to 3800 K) at 69 to 83 K/ps, with its pressure corrected to DFT's, to 45% of their starting temperature, and then to 300 K in a few ps. VASP, in r²SCAN+rVV10 without spin, then relaxed each glass's atoms and volume at 0 K. Springs kept the hot anions from pairing. So fast a quench leaves more disorder than a real glass has, and the composition may really crystallise or unmix.", "cell": "Number 3 of 6. One cell's values scatter about the glass's.", "atoms_in_the_cell": {"Al": 6, "O": 60, "Sn": 19, "Zn": 13}, "structure": {"method": "A learned potential's quench, last relaxed in r²SCAN+rVV10 by our DFT code.", "cubic_cell_side_angstrom": 10.608, "positions_angstrom": {"Al": [[8.35, 2.9, 6.79], [4.11, 5.07, 9.97], [1.12, 9.37, 2.93], [10.01, 8.02, 7.39], [10.23, 5.25, 5.74], [8.9, 8.09, 4.88]], "O": [[2.92, 9.72, 2.59], [5.17, 3.32, 1.75], [2.68, 4.93, 0.42], [9.01, 7.05, 3.29], [0.46, 4.84, 9.16], [0.07, 0.8, 7.66], [2.02, 10.2, 9.4], [3.79, 3.7, 6.06], [3.34, 4.17, 3.33], [1.04, 2.43, 5.93], [4.79, 10.4, 10.43], [8.92, 6.95, 8.44], [6.68, 10.14, 6.36], [3.05, 6.95, 5.33], [3.41, 6.71, 2.57], [1.18, 8.71, 4.6], [3.47, 6.05, 8.65], [7.12, 10.26, 8.93], [1.17, 8.0, 7.59], [4.91, 8.99, 4.84], [7.44, 7.42, 5.67], [10.58, 5.33, 1.21], [4.1, 1.13, 7.67], [9.7, 2.88, 2.78], [1.81, 2.22, 3.41], [3.18, 8.13, 0.27], [8.87, 1.41, 5.89], [4.49, 1.35, 4.24], [5.36, 5.62, 0.51], [6.78, 3.6, 6.43], [7.6, 4.49, 2.02], [8.7, 4.85, 4.73], [5.47, 6.24, 6.64], [1.38, 5.05, 6.46], [9.97, 6.98, 5.89], [0.09, 2.21, 0.19], [7.0, 1.77, 4.08], [0.92, 7.69, 2.37], [7.84, 9.48, 0.75], [0.82, 10.19, 1.24], [6.08, 7.85, 8.7], [0.09, 0.18, 3.57], [0.56, 5.06, 4.1], [8.16, 6.98, 0.44], [5.09, 3.72, 9.42], [2.72, 1.59, 1.05], [9.49, 9.31, 8.78], [5.99, 7.18, 2.68], [8.27, 4.29, 9.87], [9.48, 9.38, 6.19], [4.02, 8.82, 7.46], [5.79, 4.74, 4.18], [7.96, 9.3, 3.83], [5.71, 9.96, 2.44], [2.04, 10.59, 6.14], [7.37, 1.99, 0.65], [9.54, 4.14, 6.96], [8.2, 1.99, 8.31], [2.2, 2.81, 8.64], [0.53, 7.33, 10.14]], "Sn": [[6.59, 3.89, 0.28], [2.1, 0.93, 7.95], [4.92, 5.29, 2.52], [6.97, 5.44, 5.59], [2.08, 3.74, 4.88], [1.81, 6.68, 0.96], [0.46, 1.57, 2.05], [9.43, 4.96, 2.82], [9.57, 5.83, 10.06], [7.73, 8.09, 2.18], [0.14, 0.65, 5.55], [2.45, 8.64, 6.17], [3.71, 2.24, 2.65], [7.78, 8.4, 9.59], [2.96, 10.22, 0.56], [5.81, 8.23, 6.63], [6.29, 10.57, 4.34], [4.43, 8.44, 2.96], [8.53, 0.16, 7.54]], "Zn": [[4.25, 3.02, 7.85], [1.44, 3.53, 10.36], [4.17, 7.9, 9.23], [8.97, 2.39, 10.01], [5.3, 0.04, 8.54], [0.63, 3.51, 7.65], [1.55, 6.79, 4.05], [5.5, 2.9, 5.01], [6.45, 0.27, 0.71], [3.68, 5.6, 6.59], [7.79, 2.51, 2.59], [1.53, 6.23, 8.32], [0.39, 9.3, 10.01]]}}, "density": {"method": "The volume that VASP's r²SCAN+rVV10 gave after the learned potential's quench.", "known_error": "It was 4% from the measured density (root mean square) in 45 oxide glasses and dense films.", "g_per_cm3": 5.88}, "thermal_conductivity": {"method": "Calculated by the harmonic theory of Allen and Feldman, in r²SCAN+rVV10 without spin, by our plane-wave PAW DFT code. That relaxed the cell's atoms again at its volume, to 0.003 eV/Å, and found its force constants by perturbation theory, at 500 eV and Γ. They were interpolated to 4×4×4 wavevectors, with the long-ranged forces of the Born charges. A mode's diffusivity sums its couplings to the others by the heat flux, and we gave that sum's delta function a Gaussian's standard deviation of 1.2 meV, which is four spacings of the lower half of the modes. The modes have Bose–Einstein statistics, and the structure is frozen at every temperature. Anharmonicity, the long free paths of sound waves, any electrons' heat and a film's interfaces are left out.", "known_error": "It usually reads low, and it failed its check on films. For about 55 bulk oxide glasses at room temperature, it gave a median 0.8 of the measured value, and 0.65 to 1.1 for eight in ten. About a quarter of those were measured as diffusivities, which we multiplied by our own heat capacities. For 19 oxide and nitride films the median was 0.8 too, but that range was 0.5 to 1.6, and it predicted the changes between one laboratory's films no better than assuming none. In–Zn and In–Ga–Zn oxides read 0.45 to 0.75, and no oxide of Hf or Zr could be checked. Other temperatures are nearly unchecked, and the cold values can be much lower still, as Si₃N₄'s was at 100 K.", "at_300_k_w_per_m_k": 0.783, "along_x_y_and_z_at_300_k_w_per_m_k": [0.742, 0.827, 0.779], "by_temperature_w_per_m_k": {"100 K": 0.405, "150 K": 0.548, "200 K": 0.653, "250 K": 0.729, "300 K": 0.783, "400 K": 0.85, "500 K": 0.888, "600 K": 0.91}}, "dielectric_response": {"method": "Perturbation theory in r²SCAN+rVV10 by our DFT code, on a shifted 2×2×2 mesh, with the ions' part from the harmonic modes at Γ. One soft mode can dominate that part in a cell.", "known_error": "These weren't themselves checked against measurements. In 356 oxide cells both constants were a median 2% above those of a method in VASP, whose static constant erred by about 25% against measured oxides. That one was 1.6 to 1.8 times too high for five of nine films with much La or Zr, and only 0.4 to 0.6 of the four highest measured constants, those of Nb₂O₅, SrTa₂O₆, LaLuO₃ and a bismuth borate.", "electronic_dielectric_constant": 4.03, "static_dielectric_constant": 13.4, "mean_born_charges_e": {"Al": 2.84, "O": -2.02, "Sn": 3.99, "Zn": 2.17}}, "run_times": ["r²SCAN+rVV10 relaxation, perturbation theory with a field and Allen–Feldman sums in our DFT code (98 atoms): 650 s on 16 vCPUs (AMD EPYC)."]}